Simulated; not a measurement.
{"property": "capture of carriers at a defect's level", "host": "Hf₀.₅Zr₀.₅O₂ in hafnia's polar orthorhombic form, with Hf and Zr in alternate (001) planes", "formula": "HfZrO4", "space_group": "Pc", "defect": "an interstitial H next to an interstitial H", "symbol": "H_i–H_i", "level": "(+1/0)", "method": "Every value is calculated by DFT, and not measured, in our plane-wave PAW DFT code. Each is under its method's name: the screened hybrid HSE06; DD-r²SCAN, which is r²SCAN with a share of 1/ε∞ = 0.205 of unscreened exact exchange; the middle-range hybrid HISS; or plain r²SCAN, whose gap is too narrow. The cell has 144 sites, on r²SCAN's lattice, with one mean-value k-point and smooth cutoffs centred on 510 eV (HSE06 and HISS) and 540 eV (DD-r²SCAN and r²SCAN). Each charge's start came from a search of many sites, shapes and spins in r²SCAN and HSE06, on an earlier build. HSE06 relaxed those starts. To find two states that a downhill path joins, one charge's structure is then given the other charge and relaxed. Each method relaxed both states at those spins, and followed each along the line through the minima, with closed shells kept unpolarised. Lower electronic states were searched for at both minima's structures, and not at the other points. The points take a looser SCF tolerance than the default, which moved a test's energy by under 0.2 meV. Where the carrier leaves its orbital on the defect, the difference of the two curves is extended as a straight line. Levels have Kumagai and Oba's correction (Phys. Rev. B 89, 195205), and count from that method's own band edges. The ions beyond the cell are added, as a second vibration that a point charge displaces, to the relaxation energies, Huang–Rhys factors, light, barriers and cross-sections. Cross-sections follow Alkauskas, Yan and Van de Walle (Phys. Rev. B 90, 075202), on each method's anharmonic curves. All take HSE06's electron–phonon coupling with the bands within 26 meV of the edge, uncorrected for the cell's charge, and a point charge's Sommerfeld factor at HSE06's harmonic mean mass. That analysis is by our own code. There is no spin–orbit coupling, dispersion term, vibrational entropy or narrowing of the gap by vibrations.", "lab_check": {"result": "This kind missed most of the marks that were set before it was compared with measurements. Only its levels passed. The figures are HSE06's, mostly for Si, Ge and GaN, and no gate oxide or silicon nitride was checked.", "levels": "Passed in HSE06 and DD-r²SCAN, and missed in the other two. 55 of 57 were found, and missed by 0.13 eV on average (10% of the gap), and by up to 0.67. DD-r²SCAN's missed by 0.13, HISS's by 0.18 and r²SCAN's by 0.28. Differences within a host missed by 0.14 eV, which is 90% of their mean size, though those over 0.2 eV had the right sign in 93% of pairs. The only three in oxides (Ga₂O₃ and ZnO) were all about 0.4 eV too shallow (34 to 71% of their depth). HSE06's gaps of GaN and AlN are 8% too narrow, and the other hybrids' 5 to 16% too wide. Oxides' gaps may be further off.", "relaxation_energies": "Missed. 20 were too large by 0.17 eV on average (53% of the measured mean), as an offset and not a factor, and the other hybrids' were larger still. In GaN about 0.07 eV of that comes from how the measured ones are defined. Changes within a host were good to 28%, and those over 0.1 eV had the right sign in 96% of pairs. Ten phonon energies were 37% too low, largely as they leave out the ions beyond the cell.", "light": "Missed. All 16 energies were too low, by 0.45 eV on average (17%; DD-r²SCAN's missed by 12% and HISS's by 11%) and by up to 1.3 in ZnO, though changes over 0.2 eV within a host all had the right sign. Ten widths in GaN were within 11% on average, but their order was unreliable.", "cross_sections": "Missed badly. 30 of 44 got a value. The 16 that release under three times their relaxation energy were off by a median factor of 10, and by up to 10⁵. The other 14 were off by a median factor of about 6,000, and by up to 10¹⁰ or more, nearly all too low, as were all 7 at attractive centres.", "barriers": "Missed. The cross-sections' own had a value for only 11, which missed by 0.02 eV on average, or as much as their size. Of the 16 classical barriers on the curves, 8 were under 0.1 eV, and the rest were 0.12 to 2.3 eV. So a high barrier or a small cross-section here doesn't show that the real capture is slow."}, "known_error": "A random sample, of 69 levels of 25 defects, was repeated in HSE06 in a cell about twice as large, at one k-point. In gaps over 2 eV the levels moved by 0.3% of the gap on average, the relaxation energies by 1.5% of their mean and the barriers by 5% of theirs. In narrower gaps those were 1.3%, 7% and 27%, the last mostly in a few cases. Cross-sections typically moved under twofold, but at worst by over 10⁵ (in Ge). By the later, fuller set of those repeats, about one in nine distances between the minima, and one in seven Huang–Rhys factors, moved by 10% or more. Searching 26 crossings in all coordinates changed their barriers by about 20% of their mean, and lowered 5 by over 0.1 eV. In a small cell, VASP's HSE06 repeated 172 sums of the two relaxation energies to 0.3% of their mean in the wider gaps, and to 0.5% in the narrower. In one more it ended in another electronic state, and was 55% higher. A barrier that rests on an extended curve is rough. Searching 61 defects again, with three times the random moves, found a lower state at 7 of their 183 stable charges (4%).", "definitions": "Q is the mass-weighted distance along the straight line from the higher charge's minimum (x = 0) to the lower's (x = 1). A charge's relaxation energy is its energy at the other's structure above its own minimum. Its phonon energy is from the cell's curvature along Q about that minimum, and its Huang–Rhys factor counts the phonons in its relaxation. A barrier on the curves is the least classical energy at which the two states meet, with the carrier at its band's edge. Tunnelling or a crossing off the line can make a real activation energy far lower, and a repulsive centre's field adds to it. Marcus's is (released − λ)²/4λ, for the mean relaxation energy λ, where the two are within twofold. A capture is inverted if it releases more than the final charge's relaxation energy. Light's energies are vertical ones, between the level and that band's edge. They're given where they lie in the gap and both charges keep the carrier on the defect, and don't show that it glows. A width is at half height, for a Gaussian. It takes one vibration along the line for all those in the cell, and so is narrower than they would give wherever soft and stiff ones both take part. A cross-section is for direct capture by many phonons alone, into one final structure, and is the coefficient over √(3kT/m), with the density-of-states mass. It leaves out capture through excited or hydrogen-like states, other vibrations, Auger capture and light, so a real one can be far larger. The carrier is taken to be in its band, though many oxides trap holes by themselves. A host's atom between the sites, with an empty site beside it, has sometimes just swung aside by about 1 Å, with its bonds whole. A small v is a vacancy.", "notes_with_values_in_HSE06_unless_they_name_another_method": ["In this host HSE06 traps a hole with no defect, about 0.35 eV from its band's edge. So a defect binds one only by as much as its level is deeper than that.", "Some of these results are doubtful; see the notes after them."], "band_gap_eV": {"HSE06": 5.62, "DD-r²SCAN": 6.33, "HISS": 6.49, "r²SCAN": 4.47}, "level_above_valence_band_eV": {"HSE06": 1.76, "DD-r²SCAN": 2.11, "HISS": 2.24, "r²SCAN": 1.01}, "distance_between_the_minima_u½Å": {"HSE06": 3.21, "DD-r²SCAN": 3.25, "HISS": 3.24, "r²SCAN": 3.2}, "longest_move_of_an_atom_Å": {"HSE06": 0.48, "DD-r²SCAN": 0.48, "HISS": 0.51, "r²SCAN": 0.46}, "part_of_each_relaxation_energy_from_ions_beyond_the_cell_eV": 0.29, "states": [{"charge": 1, "net_spin_μB": 1, "structure_in_HSE06": "One H lies between the sites, with 1 O at 1.01 Å and 1 H at 1.22 Å. One H lies between the sites, with 1 H at 1.22 Å and 1 O at 1.47 Å. Those two atoms are 1.22 Å apart.", "relaxation_is_a_rough_one_from_an_extended_curve_in": "r²SCAN", "relaxation_energy_eV": {"HSE06": 1.92, "DD-r²SCAN": 1.99, "HISS": 2.19, "r²SCAN": 2.01}, "phonon_energy_meV": {"HSE06": 70, "DD-r²SCAN": 72, "HISS": 77, "r²SCAN": 64}, "Huang_Rhys_factor": {"HSE06": 27.0, "DD-r²SCAN": 27.0, "HISS": 28.0, "r²SCAN": 30.0}}, {"charge": 0, "net_spin_μB": 0, "structure_in_HSE06": "One H lies between the sites, with 1 H at 0.74 Å and 1 O at 1.67 Å. One H lies between the sites, with 1 H at 0.74 Å, 1 O at 1.73 Å and 1 Zr at 2.08 Å. Those two atoms are 0.74 Å apart.", "relaxation_energy_eV": {"HSE06": 2.37, "DD-r²SCAN": 2.47, "HISS": 2.63, "r²SCAN": 2.22}, "phonon_energy_meV": {"HSE06": 53, "DD-r²SCAN": 54, "HISS": 56, "r²SCAN": 49}, "Huang_Rhys_factor": {"HSE06": 43.0, "DD-r²SCAN": 44.0, "HISS": 46.0, "r²SCAN": 43.0}}], "electron_capture": {"reaction": "H_i–H_i(+1) + e⁻ → H_i–H_i(0)", "centre": "attractive", "energy_released_eV": {"HSE06": 3.86, "DD-r²SCAN": 4.22, "HISS": 4.26, "r²SCAN": 3.46}, "Marcus's_barrier_eV": {"HSE06": 0.34, "DD-r²SCAN": 0.45, "HISS": 0.35, "r²SCAN": 0.21}, "emitted_light_eV": {"HSE06": 1.48, "DD-r²SCAN": 1.75, "HISS": 1.62, "r²SCAN": 1.24}, "its_width_at_0_K_eV": {"HSE06": 0.58, "DD-r²SCAN": 0.59, "HISS": 0.6, "r²SCAN": 0.58}, "absorbed_light_that_frees_the_carrier_eV": {"DD-r²SCAN": 6.21, "HISS": 6.44}, "doubts_on_the_cross_section": "An attractive centre often captures much faster through its hydrogen-like states.", "direct_multiphonon_cross_section_at_300_K_cm²": {"HSE06": 1.7e-19, "DD-r²SCAN": 3.3e-21, "HISS": 4e-20, "r²SCAN": 4.5e-18}, "its_range_among_the_hybrids_in_decades": 1.7, "in_HSE06": {"coupling_eV_per_u½Å": 0.014, "coupling_taken_at": "H_i–H_i(0)", "Sommerfeld_factor_at_300_K": 9.2, "coefficient_at_300_K_cm³_per_s": 1.5e-12, "cross_section_cm²": {"150 K": 1.9e-19, "450 K": 3e-19}, "its_activation_energy_near_300_K_eV": 0.02}}, "hole_capture": {"reaction": "H_i–H_i(0) + h⁺ → H_i–H_i(+1)", "centre": "neutral", "energy_released_eV": {"HSE06": 1.76, "DD-r²SCAN": 2.11, "HISS": 2.24, "r²SCAN": 1.01}, "barrier_rests_on_an_extended_curve_in": "DD-r²SCAN and r²SCAN", "barrier_on_the_curves_eV": {"HSE06": 0.01, "DD-r²SCAN": 0.01, "HISS": 0.0}, "Marcus's_barrier_eV": {"HSE06": 0.02, "DD-r²SCAN": 0.0, "HISS": 0.0, "r²SCAN": 0.14}, "emitted_light_eV": {"DD-r²SCAN": 0.12, "HISS": 0.05}, "absorbed_light_that_frees_the_carrier_eV": {"HSE06": 4.14, "DD-r²SCAN": 4.58, "HISS": 4.87, "r²SCAN": 3.23}, "doubts_on_the_cross_section": "The coupling along the line is very weak, as it is where symmetry forbids it, so other vibrations, or a band just past the edge, may carry the capture.", "direct_multiphonon_cross_section_at_300_K_cm²": {"HSE06": 4.8e-16, "DD-r²SCAN": 4.9e-16, "HISS": 5.5e-16, "r²SCAN": 1e-18}, "its_range_among_the_hybrids_in_decades": 0.1, "in_HSE06": {"coupling_eV_per_u½Å": 0.0039, "coupling_taken_at": "H_i–H_i(+1)", "Sommerfeld_factor_at_300_K": 1.0, "coefficient_at_300_K_cm³_per_s": 3.6e-09, "cross_section_cm²": {"150 K": 7.3e-16, "450 K": 3.6e-16}, "its_activation_energy_near_300_K_eV": -0.02}}, "agreement_between_methods": {"the_level_lies": {"in the gap's lower half": "HSE06, DD-r²SCAN, HISS and r²SCAN"}, "the_lower_barrier_on_the_curves_is": {"the hole's": "HSE06, DD-r²SCAN, HISS and r²SCAN"}, "the_electron's_capture_is": {"inverted": "HSE06, DD-r²SCAN, HISS and r²SCAN"}, "the_hole's_capture_is": {"not inverted": "HSE06 and r²SCAN", "inverted": "DD-r²SCAN and HISS"}, "range_of_λ_among_the_hybrids_as_percent_of_its_mean": 12}, "atoms_in_HSE06": {"orbital_that_takes_the_carrier": "By Löwdin's projections at x = 0.4 and one k-point, which can make like atoms differ, it has 24% on H2 (mostly s), 21% on O1 (mostly p), 16% on O2 (mostly p), 7% on H1 (mostly s) and 6% on Zr1 (mostly d), and 1% on the half of the atoms that is furthest from the defect.", "bonds_and_near_distances_that_change_most_Å_from_+1_to_0": ["O1–H1 1.008 → 1.665", "Zr1–H1 2.812 → 2.307", "H1–H2 1.217 → 0.743", "O1–Zr4 3.193 → 2.813", "Zr2–H1 2.519 → 2.855", "O2–H2 1.473 → 1.732"], "columns": "atom | place at x = 0, in Å from the defect's middle | move to x = 1, in Å | moments at x = 0 and 1, in μB | Bader charges likewise", "nearest_atoms": ["H1 | -0.33 0.29 -0.42 | -0.08 -0.14 0.46 | 0.07 0.00 | 0.49 0.05", "H2 | 0.33 -0.29 0.42 | -0.17 0.06 -0.10 | 0.24 0.00 | -0.05 -0.09", "O1 | -0.95 0.86 -0.97 | -0.17 0.16 -0.22 | 0.11 0.00 | -1.30 -1.37", "O2 | 1.26 -1.25 1.03 | 0.03 -0.05 0.03 | 0.22 0.00 | -1.29 -1.37", "Zr1 | -0.44 -0.18 2.35 | 0.03 -0.03 -0.04 | 0.08 0.00 | 2.70 2.72", "O3 | 0.44 1.54 1.61 | 0.01 0.01 0.04 | 0.05 0.00 | -1.36 -1.36", "O4 | 0.95 -1.19 -1.51 | 0.01 -0.01 0.01 | 0.02 0.00 | -1.39 -1.39", "O5 | -1.47 -1.59 1.05 | -0.02 -0.05 0.03 | 0.04 0.00 | -1.39 -1.39", "O6 | 1.65 1.50 -0.93 | -0.02 -0.04 -0.01 | 0.01 0.00 | -1.38 -1.38", "Hf1 | -0.02 2.65 -0.20 | -0.06 -0.10 -0.04 | 0.01 0.00 | 2.77 2.78", "Hf2 | 2.63 -0.18 -0.26 | -0.03 -0.03 0.02 | 0.02 0.00 | 2.77 2.77", "Hf3 | -0.08 -2.60 -0.23 | 0.02 0.01 0.02 | 0.02 0.00 | 2.78 2.78", "O7 | -1.67 -1.51 -1.50 | 0.01 0.00 0.02 | 0.00 0.00 | -1.39 -1.39", "Zr2 | -0.38 -0.25 -2.88 | -0.03 0.07 0.08 | 0.01 0.00 | 2.73 2.74", "Zr3 | 2.25 -2.61 2.34 | 0.01 0.00 0.00 | 0.04 0.00 | 2.74 2.74", "Zr4 | -3.03 2.48 -2.78 | 0.04 -0.03 0.04 | 0.00 0.00 | 2.75 2.75"]}, "curves_in_HSE06": {"columns": "x | Q in u½Å | the cell's energy in eV above its own minimum, of H_i–H_i(+1) | of H_i–H_i(0). Brackets mark a point that the curve leaves out, as one charge's electrons are changing their state there or before it, and a dash one that wasn't obtained.", "points": ["-0.50 | -1.62 | 2.615 | 6.040", "-0.39 | -1.25 | 1.426 | 4.626", "-0.27 | -0.88 | 0.622 | 3.550", "-0.19 | -0.62 | 0.283 | 2.995", "0.00 | 0.00 | 0.000 | 2.087", "0.20 | 0.64 | 0.176 | 1.468", "0.40 | 1.28 | 0.524 | 0.944", "0.60 | 1.93 | 0.894 | 0.476", "0.80 | 2.57 | 1.255 | 0.132", "1.00 | 3.21 | 1.635 | 0.000", "1.21 | 3.89 | (2.021) | 0.160", "1.41 | 4.52 | – | 0.577", "1.66 | 5.33 | – | 1.279", "2.11 | 6.79 | – | 2.282"]}, "host_crystal": {"primitive_cell_Å": ["0.0000 5.0511 0.0000", "-0.0077 0.0000 5.0781", "5.2654 0.0000 -0.0080"], "supercell_matrix": [[-2, 1, -1], [1, -2, -1], [-1, -2, 1]], "nearest_image_Å": 12.5, "means_over_directions_in_r²SCAN": {"optical_permittivity": 4.88, "static_permittivity": 23.6, "mean_longitudinal_optical_phonon_meV": 83}, "masses_of_one_band_and_valley_in_HSE06": {"electron": {"density_of_states": 1.8, "harmonic_mean": 1.8}, "hole": {"density_of_states": 2.5, "harmonic_mean": 1.7}}}, "notes_on_the_results": {"notes_with_values_in_HSE06_unless_they_name_another_method": ["This H_i–H_i(+1) lies 0.76 eV above the lowest that was found at that charge, and so is metastable. The level between the two charges' lowest states is at 2.52 eV from the valence band's edge.", "H_i–H_i(+1) is never the lowest charge (a negative U), by at least 1.29 eV: +2 and 0 are equal at 3.81 eV from the valence band's edge.", "In r²SCAN the curves leave out one or more points at or between the minima, from where the energy or slope breaks from their trend, so barriers beyond that are less sure."]}, "run_times": ["HSE06 relaxation and search for lower electronic states in our DFT code, 4 runs (146 atoms): 27 to 53 s each on one H100.", "HSE06 in our DFT code: both charges' relaxations, the points of both curves, and the searches for lower electronic states (146 atoms): 198 s on one H100.", "HSE06 relaxation of the perfect supercell, and band edges in the primitive cell, in our DFT code (144 atoms): 24 s on one H200.", "HSE06 electron–phonon couplings with the band edges in our DFT code (146 atoms): 152 s on one H100.", "DD-r²SCAN in our DFT code: both charges' relaxations, the points of both curves, and the searches for lower electronic states (146 atoms): 279 s on one H100.", "DD-r²SCAN relaxation of the perfect supercell, and band edges in the primitive cell, in our DFT code (144 atoms): 24 s on one H200.", "HISS in our DFT code: both charges' relaxations, the points of both curves, and the searches for lower electronic states (146 atoms): 273 s on one H100.", "HISS relaxation of the perfect supercell, and band edges in the primitive cell, in our DFT code (144 atoms): 34 s on one H200.", "r²SCAN in our DFT code: both charges' relaxations, the points of both curves, and the searches for lower electronic states (146 atoms): 1,045 s on 32 vCPUs (AMD EPYC 9755).", "r²SCAN relaxation of the perfect supercell, and band edges in the primitive cell, in our DFT code (144 atoms): 17 s on 32 vCPUs (AMD EPYC)."]}